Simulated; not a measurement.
{"formula": "K2Te3", "space_group": "Pnma", "property": "point defect", "of": {"defect": "F on Te's site", "site": ["Te", "4c", 0.2392, 0.25, 0.7915]}, "method": {"name": "r²SCAN+rVV10 supercell at one k-point, searched from several starting structures in PBEsol, corrected for its size, and set against HSE06's band edges", "program": "VASP 6.6.1, with our DFT code for the band edges and the permittivity, and pydefect 0.10.1 for the correction", "known_error": "Twenty donors' levels were 0.15 eV from measured ones on average, but the seven deeper than 0.1 eV were 0.4 off and the worst 1.4, and localised holes were up to 0.8 eV too deep; formation energies were 0.5 eV off for Schottky and Frenkel pairs, nearly all in halides, and a like calculation of neutral oxygen vacancies was 0.8 eV off."}, "notes": ["Charges from +1 to −3 were calculated, in a supercell of 60 atoms whose images lie 10.1 Å apart. There, at one mean-value k-point, away from Γ, VASP relaxed 21 defect structures with PBEsol, and then, with r²SCAN+rVV10, the best at each charge that the defect held. A relaxation stops, often at its first step in the second functional, once it is predicted to gain under 4 meV more in the first or 8 meV in the second, and that gain is counted. One that runs out of steps may have up to 50 meV left. The size correction (after Kumagai and Oba) uses a static permittivity of 5 to 20 by axis. Of three sites it is on the one that is lowest at a charge of +1, by 0.00 and 0.55 eV in PBEsol. Its other charges were started only there, and on another site its levels may differ.", "F₂ is taken as no richer than at 1000 K and 1 bar, and all else is at 0 K.", "The remaining notes are on the crystal's structure and ground state.", "Without spin–orbit coupling, a narrow gap in r²SCAN+rVV10 of a compound of Sb, Te, Hg or Tl can be too wide as well as too narrow."], "caution": "Some of these results are doubtful; see the notes after them.", "structure": {"cell": {"a": 15.983, "b": 10.077, "c": 4.569}, "sites": [["K", "8d", 0.1232, 0.0296, 0.2199], ["Te", "4c", 0.0169, 0.25, 0.696], ["Te", "4c", 0.2392, 0.25, 0.7915], ["Te", "4c", 0.3767, 0.25, 0.1882]], "relaxed_in": "r²SCAN+rVV10", "starting_structure": "a measured one from the Crystallography Open Database"}, "values": {"host_band_gap_eV": 1.26, "stable_charges": [1, 0, -1], "transition_levels": [{"charges": "+1/0", "above_valence_band_eV": null, "below_conduction_band_eV": null}, {"charges": "0/-1", "above_valence_band_eV": 0.57, "below_conduction_band_eV": 0.69, "kind": "hole localised at the defect"}], "formation_energy_with_fermi_level_at_valence_band_top_eV": {"+1": 1.17, "0": 1.46, "-1": 2.03, "-2": 3.42, "-3": 4.84}, "formation_energy_with_fermi_level_in_mid_gap_eV": 1.4, "growth_for_these_energies": {"favours_the_defect": "most", "chemical_potentials_from_elements_at_0_K_eV": {"F": -3.82, "Te": -0.02}, "in_equilibrium_with": ["solid K₂Te₅ (structure by analogy)", "solid KF from the Materials Project"]}, "unpaired_electrons": {"+1": 0, "0": 1, "-1": 0}, "capture_of_a_carrier": {"charge_before": 0, "captures": "electron", "zero_phonon_line_eV": 0.69, "relaxation_energy_eV": 0.34, "mean_phonon_energy_meV": 13, "huang_rhys_factor": 25.8, "classical_barrier_to_nonradiative_capture_eV": 0.09, "emission_peak_if_radiative_eV": 0.35, "emission_width_at_300_K_eV": 0.32}}, "ground_state": {"method": "r²SCAN+rVV10", "program": "our DFT code", "energy_above_hull_meV_per_atom": 0, "magnetic_order": "none"}, "notes_on_the_results": {"notes": ["Aligned by the mean electrostatic potential, HSE06's valence-band top lies 0.29 eV below r²SCAN+rVV10's, and its conduction-band bottom 0.17 eV above r²SCAN+rVV10's, whose gap is 0.80 eV with the supercell's settings. These values leave out spin–orbit coupling, which narrows the ground state's gap by 0.02 eV. Unless it is said below, a deep level stays put while those edges move, so its depth changes by that edge's shift.", "The level (+1/0) isn't settled, since if the localised hole comes out too deep, it comes out too near the valence band. The crossing (+1/−1) doesn't depend on that, and lies 0.43 eV above the valence-band top. At the level (0/−1) the hole is localised on a pair of Te that were 3.89 Å apart. Its energy is taken from the orbital that it empties, in the distorted cell with that orbital filled, since r²SCAN would spread it out, and moves with the valence-band top from r²SCAN to HSE06.", "At a charge of +1, it has 1 Te at 2.23 Å, where Te had 1 Te at 2.85 Å, and lies 1.0 Å off the site. At a charge of −1, it has 3 K at 2.45 to 2.49 Å, where Te had 1 Te at 2.85 Å (of which 1 Te is now 3.86 Å away), and lies 1.8 Å off the site. At a charge of 0 the defect has the localised hole. It is shared by two Te, which close from 3.89 to 3.57 Å and hold 45% and 19% of its orbital.", "At a charge of −3 it or the atoms near it can rearrange, but the best such structure that was found misses being stable by 0.28 eV where it comes nearest: it has 3 K at 2.41 to 2.46 Å, where Te had 1 Te at 2.85 Å (of which 1 Te is now 3.94 Å away), and lies 2.0 Å off the site.", "At a charge of 0 the defect can capture an electron from the conduction-band bottom, which frees 0.69 eV. The atoms then move, by 5.5 amu^½ Å in mass-weighted distance, and give 0.34 eV to phonons, so the emission peaks at 0.35 eV. Of that relaxation, 0.08 eV is the correction for the cell's size, mostly for the ions' polarisation beyond it. The motion and its forces are only those within the cell. By the forces that set off that motion, the phonons' mean energy is 13 meV, and so the Huang–Rhys factor is 26. That makes the band 0.16 eV wide at half its height in the cold, and 0.32 eV at 300 K. The two states' parabolas cross 0.09 eV up, which is the classical barrier to capture without light. Any error in HSE06's gap passes into these energies. Stiff modes rule the phonons' mean energy, so the Huang–Rhys factor is a lower bound. In our tests in GaN, this method's emission peaks were 0.15 to 0.9 eV too low.", "These numbers aren't settled, and are only for information. Counted from the valence-band top, the runs put the level (+1/0) at 0.29 eV.", "The charge 0 is stable by only 0.14 eV, which is within this method's error, so it may not be stable at all. Only the nearest neighbours are listed, so longer bonds may be left out.", "The remaining notes are on the crystal's structure and ground state.", "Learned potentials relaxed some other structures of this formula and put them higher, and DFT didn't calculate them, so one may still be lower."]}, "run_times": {"this_property": ["Our DFT code, r²SCAN single point, 2 runs (20 atoms): 26 s (60 k-points) and 32 s (16 k-points) on 4 vCPUs.", "Our DFT code, r²SCAN single point with band energies, 2 runs (20 atoms, 36 k-points): 34 s (bands at 26 k-points) and 93 s (bands at 73 k-points) on 4 vCPUs (Intel Xeon 6975P-C).", "Our DFT code, HSE06 single point with band energies (20 atoms, 20 k-points, bands at 4 k-points): 6.3 min on 32 vCPUs (Intel Xeon).", "Our DFT code, r²SCAN single point with band energies (20 atoms, 32 k-points, bands at 4 k-points): 49 s on 4 vCPUs (Intel Xeon Platinum 8488C).", "Our DFT code, r²SCAN DFPT Γ-point phonons, permittivity and Born charges with their ground state (20 atoms, 36 k-points, 312-point k-mesh for the density and further k-points of its own for the field's response): 23 s on one H100 GPU.", "pydefect, finite-size charge corrections, 36 runs: 2 to 9 s each on 4 vCPUs, summing to 1.7 min.", "Its runs, timed or not, include those on the perfect crystal, and any on an element, but not those behind its hull of competing phases."]}}